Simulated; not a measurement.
{"property": "migration barrier of a dopant or an impurity", "host": "BN", "host_structure": "hexagonal", "guest": "Fe", "defect": "interstitial Fe", "charge": 1, "unpaired_electrons": 3, "choice_of_charge": "A rough first look in r²SCAN tried the charges +3, +2, +1 and 0, and set aside +3, for which it had no lowest form that held its carriers. This one was taken as the lowest of the rest over part of the gap. It needn't be the stable one at a given Fermi level.", "definition": "The highest point of the lowest path that was found on which the guest can travel without end in at least one direction, counted from the defect's lowest form (a form is a relaxed local minimum), at a fixed charge and spin. As for diffusion in equilibrium, the path needn't pass through that form, though a guest that starts there has to get out of it first. The guest may take a host atom's site while that atom stays beside it (within 3.3 Å for the lowest form, unless the path has a lower one, and about 4.7 Å on the way, or 0.3 Å more in the larger cell). It leaves out the energy to form the defect, and any trapping at others.", "method": "Plane-wave PAW DFT in our DFT code, on the host's measured lattice (Wyckoff, Crystal Structures, volume 1, 1963), with the supercell fixed and all atoms free, but for one far atom in each layer, whose two coordinates along the layer were fixed to keep the layers in register. Forms were relaxed from many starts and joined by climbing-image elastic bands, in r²SCAN at 420 eV, in 128 sites with one mean-value k-point. The search then went on from its low forms and hops in 432 sites with the Γ point. In all it took 92 relaxations and 74 bands in r²SCAN. r²SCAN's barrier is from single points on the deciding structures, at 520 eV with one mean-value k-point. HSE06's adds to each of those the change from r²SCAN to HSE06 in the 128-site cell, where both relaxed the forms and the bands. HSE06 had no search of its own. The number of unpaired electrons was held, and a path on which it changes could be lower. A charged cell has a uniform background, and no correction, which would nearly cancel in a barrier. There is no zero-point, thermal, spin–orbit or added dispersion term.", "known_errors": "Against measured barriers of interstitials, r²SCAN missed 13 in covalent semiconductors, mostly silicon, by 0.11 eV on average (at worst 0.75 too low); 5 of H, Li and He in TiO₂, SnO₂ and In₂O₃ by 0.42 eV on average (at worst 1.15 too low); and 10 loosely measured ones, most in nitrides, by 0.43 eV on average (at worst 1.15 too low). HSE06 did about as well. None was of a halogen or in HfO₂, ZrO₂ or Al₂O₃, and a measured barrier can include trapping or be along a harder direction. The search can miss a lower form or path. A second one, with other random starts and twice the effort, moved 3 of 97 barriers by over 0.1 eV. VASP, on the same structures, came within 0.02 eV of 18 r²SCAN barriers of closed-shell defects in hosts with a gap, on average, and 0.11 at worst.", "migration_barrier_eV": {"r2SCAN": 0.45, "HSE06": 0.46}, "r2SCAN_barrier_is_for_travel": "within the (0 0 1) plane", "directions": {"about": "These are r²SCAN's as relaxed, and those by extent count from form A. Directions and planes are in the conventional cell, and stand for their equivalents, which together may span more dimensions than one path does. All but the lowest had a lighter search, and so are upper bounds.", "r2SCAN_barriers_by_extent_of_travel_eV": {"within the (0 0 1) plane": 0.45}}, "path": {"about": "Structures and energies here are r²SCAN's as relaxed, before the final single points, and energies count from form A. A letter stands for all of a form's copies by symmetry, and a hop may be taken either way. Up to five of the lowest forms are listed, with those on the path. Other atoms than those named may lie well off their sites.", "forms": {"A": {"r2SCAN_energy_eV": 0.0, "is": "Fe between the sites. Nearest to the guest are 6 N at 2.29 Å and at least 6 B at 2.32 Å."}, "B": {"r2SCAN_energy_eV": 0.43, "is": "Fe between the sites. Nearest to the guest are 2 N at 2.07 to 2.08 Å and 2 B at 2.13 Å."}, "C": {"r2SCAN_energy_eV": 0.43, "is": "Fe between the sites. Nearest to the guest are 3 N at 2.04 to 2.23 Å, 1 B at 2.06 Å and 2 B at 2.33 Å."}}, "hops": [{"hop": 1, "between": ["A", "C"], "largest_moves": "Fe by 1.8 Å", "r2SCAN_energies_along_it_eV": [0.0, 0.11, 0.43, 0.44, 0.45, 0.43], "is_the_highest": true, "its_moments_or_occupations_change_on_the_way": true}], "a_sequence_of_hops_that_repeats": [1, 1], "at_the_highest_saddle": "Nearest to the guest are 2 N at 2.05 to 2.13 Å, 1 B at 2.06 Å, 1 B at 2.27 Å, 1 N at 2.40 Å and 1 B at 2.48 Å."}, "other_spins_with_energies_over_this_lowest_form": [{"unpaired_electrons": 1, "lowest_form_eV": {"r2SCAN_in_the_smaller_cell": 0.52}, "top_of_its_path_eV": {"r2SCAN_in_the_smaller_cell": 1.4}}], "r2SCAN_as_relaxed_by_sites_in_the_supercell_eV": {"128": 0.46, "432": 0.45, "128, for the larger cell's form and saddle": 0.46}, "structures": {"about": "The cells are the host's measured ones. The atoms are those within 4.5 Å of the guest, in Å from it, as r²SCAN relaxed them. The saddle needn't lie beside the lowest form.", "space_group": "P6_3/mmc (194)", "conventional_cell_ang": [[2.504, 0.0, 0.0], [-1.252, 2.169, 0.0], [0.0, 0.0, 6.661]], "supercell_ang": [[15.024, 0.0, 0.0], [-7.512, 13.011, 0.0], [0.0, 0.0, 19.983]], "lowest_form": ["Fe 0.00 0.00 0.00", "N 0.00 1.45 1.77", "N 1.25 -0.72 1.77", "N 1.25 0.72 -1.77", "N -1.25 0.72 -1.77", "N 0.00 -1.45 -1.77", "N -1.25 -0.72 1.77", "B -1.28 0.74 1.80", "B 0.00 1.47 -1.80", "B 0.00 -1.48 1.80", "B -1.28 -0.74 -1.80", "B 1.28 0.74 1.80", "B 1.28 -0.74 -1.80", "B 2.52 1.46 -1.72", "B 0.00 2.91 1.72", "B 2.52 -1.46 1.72", "B -2.52 1.46 -1.72", "B 0.00 -2.91 -1.72", "B -2.52 -1.46 1.72", "N -2.52 1.45 1.75", "N 0.00 2.90 -1.75", "N 2.51 1.45 1.75", "N 0.00 -2.91 1.75", "N 2.51 -1.45 -1.75", "N -2.52 -1.45 -1.75", "N 2.50 2.89 -1.69", "N 1.25 3.62 1.70", "N 3.76 0.72 -1.70", "N 3.76 -0.72 1.70", "N -1.25 3.62 1.70", "N 2.50 -2.89 1.70", "N -2.51 2.89 -1.70", "N -3.76 0.72 -1.70", "N 1.25 -3.62 -1.70", "N -3.76 -0.72 1.70", "N -1.25 -3.62 -1.70", "N -2.51 -2.89 1.70", "B 1.26 3.62 -1.71", "B 2.51 2.90 1.71", "B 3.77 0.72 1.71", "B 3.77 -0.72 -1.71", "B -2.51 2.90 1.71", "B -1.26 3.62 -1.71", "B 1.26 -3.62 1.71", "B 2.51 -2.90 -1.71", "B -3.77 0.72 1.71", "B -3.77 -0.72 -1.71", "B -1.26 -3.62 1.71", "B -2.51 -2.90 -1.71"], "highest_saddle": ["Fe 0.00 0.00 0.00", "N 0.23 -0.47 1.98", "B 0.22 -0.48 -1.99", "N 0.21 0.99 -1.87", "B 0.23 1.01 2.02", "N -1.04 -1.18 -1.81", "B -1.05 -1.21 1.89", "N 1.47 -1.19 -1.84", "B 1.50 -1.20 1.90", "B -1.06 1.72 -1.83", "N -1.03 1.70 1.88", "B 1.48 1.72 -1.79", "B -2.31 -0.45 -1.79", "N -2.28 -0.47 1.84", "N 1.48 1.71 1.93", "N -2.30 0.99 -1.81", "B -2.29 0.98 1.84", "B 2.73 -0.46 -1.77", "B -1.04 -2.64 -1.73", "N 2.73 -0.47 1.86", "N -1.03 -2.64 1.84", "N 2.72 0.99 -1.75", "B 2.74 0.98 1.87", "B 1.47 -2.64 -1.75", "N 1.48 -2.64 1.82", "N -1.04 3.15 -1.73", "N 0.21 -3.35 -1.71", "B -1.03 3.16 1.80", "B 0.22 -3.37 1.81", "N 1.47 3.15 -1.71", "B 1.48 3.16 1.83", "N -3.54 -1.18 -1.70", "B -3.54 -1.19 1.77", "B 0.21 3.88 -1.70", "N 0.22 3.87 1.78", "N -3.53 1.70 1.76", "B -3.56 1.72 -1.72", "N -2.29 -3.35 -1.66", "B -2.29 -3.36 1.77", "N 3.97 -1.18 -1.69"]}, "warnings_in_any_run_including_those_set_aside": {"cutoff_below_recommended": "The cutoff of 420 eV is below the recommended 500 eV.", "changed_orbitals": "An atom's p, d or f electrons moved to other orbitals or atoms between two SCF runs.", "neb_electronic_states": "The barrier may be based on energies from two different electronic states.", "barrier_in_doubt": "The path is highest at an end point, so it has no barrier, to the accuracy of force_tolerance.", "neb_end_point": "The last end point has a residual force of 0.166 eV/Å, so the barrier from this end point is underestimated.", "changed_spin": "The magnetic moment of an atom or the cell changed by 0.3 Bohr magnetons between two SCF runs."}, "run_times": ["a first look at one charge, with several r²SCAN relaxations side by side, in our DFT code (129 atoms): 530 s on 16 vCPUs (AMD EPYC).", "a stretch of the search, which is many r²SCAN relaxations and elastic bands, in our DFT code, 9 runs (129 atoms): 3,510 to 10,303 s each on 16 vCPUs (AMD EPYC, Intel Xeon).", "r²SCAN single point, in our DFT code, 6 runs (129 atoms): 22 to 88 s each on 16 vCPUs (AMD EPYC, Intel Xeon).", "a stretch of the search, which is many r²SCAN relaxations and elastic bands, in our DFT code, 2 runs (433 atoms): 4,346 to 6,387 s each on 32 vCPUs (AMD EPYC).", "r²SCAN single point, at the higher cutoff and on the finer mesh, in our DFT code, 2 runs (433 atoms): 239 to 400 s each on 16 vCPUs (AMD EPYC).", "relaxations in r²SCAN and then in HSE06, in our DFT code (129 atoms): 232 s on 16 vCPUs (AMD EPYC).", "elastic bands in r²SCAN and then in HSE06, with their ends' relaxations, in our DFT code (129 atoms): 2,110 s on 16 vCPUs (AMD EPYC).", "HSE06 single point, in our DFT code (129 atoms): 174 s on 16 vCPUs (AMD EPYC)."]}